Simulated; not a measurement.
{"material": "amorphous Zr₆₇Ti₂₅Ta₈ oxide", "nominal_atomic_percent": {"O": 67.11, "Ta": 2.63, "Ti": 8.22, "Zr": 22.04}, "how_its_cells_were_made": "The learned potential PET-MAD-S 1.6 cooled 6 melts of about 99 atoms (starting temperature 3500 to 3900 K) at 77 to 87 K/ps, with its pressure corrected to DFT's, to 45% of their starting temperature, and then to 300 K in a few ps. VASP, in r²SCAN+rVV10 without spin, then relaxed each glass's atoms and volume at 0 K. Springs kept the hot anions from pairing. So fast a quench leaves more disorder than a real glass has, and the composition may really crystallise or unmix.", "cell": "Number 1 of 6. One cell's values scatter about the glass's.", "atoms_in_the_cell": {"O": 65, "Ta": 2, "Ti": 8, "Zr": 22}, "structure": {"method": "A learned potential's quench, last relaxed in r²SCAN+rVV10 by our DFT code.", "cubic_cell_side_angstrom": 10.543, "positions_angstrom": {"O": [[1.31, 2.32, 10.29], [5.92, 2.38, 6.92], [6.86, 7.63, 5.68], [4.49, 4.2, 8.79], [9.36, 9.27, 8.61], [2.16, 5.39, 7.93], [3.45, 9.61, 3.02], [0.46, 3.45, 8.22], [7.97, 2.2, 3.31], [6.89, 9.92, 8.32], [0.38, 4.47, 5.44], [9.06, 6.26, 6.05], [4.06, 7.33, 3.93], [1.31, 6.16, 2.92], [9.87, 6.1, 8.5], [0.15, 3.63, 2.71], [2.8, 5.5, 5.43], [4.68, 6.95, 9.14], [3.0, 3.75, 3.54], [5.39, 0.04, 6.1], [8.34, 4.37, 4.58], [6.52, 5.11, 10.03], [5.24, 0.85, 3.55], [5.55, 3.36, 4.12], [2.0, 7.42, 0.43], [5.28, 5.55, 6.07], [9.74, 7.32, 0.39], [2.17, 7.97, 8.49], [6.41, 5.79, 3.7], [9.46, 7.6, 3.6], [4.52, 0.88, 1.01], [8.58, 3.87, 9.1], [9.33, 2.4, 6.3], [4.27, 8.38, 0.99], [2.23, 10.11, 10.44], [8.39, 9.55, 2.65], [9.32, 1.31, 8.8], [3.67, 8.14, 6.46], [1.5, 8.34, 4.64], [2.93, 3.01, 6.73], [0.76, 10.36, 6.86], [3.71, 5.75, 1.96], [6.76, 8.82, 0.2], [6.1, 9.04, 3.6], [1.29, 2.04, 4.77], [2.38, 1.4, 2.28], [9.14, 8.94, 6.17], [6.53, 1.72, 9.34], [0.56, 7.48, 6.7], [9.11, 2.1, 0.73], [0.99, 9.09, 2.29], [7.6, 7.23, 8.62], [7.45, 4.6, 7.05], [10.5, 4.68, 0.13], [2.77, 10.35, 5.39], [9.56, 10.12, 0.69], [8.25, 5.33, 1.57], [7.09, 0.58, 1.22], [3.4, 3.25, 0.87], [10.17, 0.78, 3.37], [2.41, 4.98, 10.29], [4.54, 9.5, 8.97], [5.69, 3.77, 1.58], [7.97, 0.36, 5.3], [3.55, 1.58, 9.05]], "Ta": [[7.17, 5.78, 5.51], [9.84, 8.56, 1.78]], "Ti": [[3.16, 8.64, 9.94], [6.15, 8.3, 9.16], [1.8, 8.88, 6.48], [10.11, 2.87, 9.9], [2.79, 1.2, 0.31], [8.73, 0.9, 2.08], [9.21, 7.78, 7.64], [2.11, 3.64, 5.32]], "Zr": [[4.37, 2.42, 2.53], [2.75, 7.73, 2.39], [6.5, 3.58, 8.55], [5.23, 0.69, 8.06], [1.15, 6.35, 9.47], [4.33, 5.37, 4.06], [3.79, 6.3, 7.31], [4.41, 9.23, 4.84], [9.91, 2.7, 4.28], [7.31, 4.16, 2.77], [8.04, 0.18, 9.9], [9.53, 4.33, 7.08], [1.67, 0.19, 3.68], [8.51, 5.7, 10.21], [5.52, 9.83, 1.81], [4.57, 4.98, 0.24], [2.5, 3.36, 8.71], [7.94, 8.96, 4.54], [9.44, 0.32, 7.0], [1.64, 4.46, 1.74], [0.32, 6.65, 4.79], [6.36, 1.63, 5.07]]}}, "density": {"method": "The volume that VASP's r²SCAN+rVV10 gave after the learned potential's quench.", "known_error": "It was 4% from the measured density (root mean square) in 45 oxide glasses and dense films.", "g_per_cm3": 5.37}, "thermal_conductivity": {"method": "Calculated by the harmonic theory of Allen and Feldman, in r²SCAN+rVV10 without spin, by our plane-wave PAW DFT code. That relaxed the cell's atoms again at its volume, to 0.003 eV/Å, and found its force constants by perturbation theory, at 500 eV and Γ. They were interpolated to 4×4×4 wavevectors, with the long-ranged forces of the Born charges. A mode's diffusivity sums its couplings to the others by the heat flux, and we gave that sum's delta function a Gaussian's standard deviation of 1.2 meV, which is four spacings of the lower half of the modes. The modes have Bose–Einstein statistics, and the structure is frozen at every temperature. Anharmonicity, the long free paths of sound waves, any electrons' heat and a film's interfaces are left out.", "known_error": "It usually reads low, and it failed its check on films. For about 55 bulk oxide glasses at room temperature, it gave a median 0.8 of the measured value, and 0.65 to 1.1 for eight in ten. About a quarter of those were measured as diffusivities, which we multiplied by our own heat capacities. For 19 oxide and nitride films the median was 0.8 too, but that range was 0.5 to 1.6, and it predicted the changes between one laboratory's films no better than assuming none. In–Zn and In–Ga–Zn oxides read 0.45 to 0.75, and no oxide of Hf or Zr could be checked. Other temperatures are nearly unchecked, and the cold values can be much lower still, as Si₃N₄'s was at 100 K.", "at_300_k_w_per_m_k": 1.02, "along_x_y_and_z_at_300_k_w_per_m_k": [0.993, 0.996, 1.06], "by_temperature_w_per_m_k": {"100 K": 0.457, "150 K": 0.667, "200 K": 0.823, "250 K": 0.936, "300 K": 1.02, "400 K": 1.12, "500 K": 1.17, "600 K": 1.2}}, "dielectric_response": {"method": "Perturbation theory in r²SCAN+rVV10 by our DFT code, on a shifted 2×2×2 mesh, with the ions' part from the harmonic modes at Γ. One soft mode can dominate that part in a cell.", "known_error": "These weren't themselves checked against measurements. In 356 oxide cells both constants were a median 2% above those of a method in VASP, whose static constant erred by about 25% against measured oxides. That one was 1.6 to 1.8 times too high for five of nine films with much La or Zr, and only 0.4 to 0.6 of the four highest measured constants, those of Nb₂O₅, SrTa₂O₆, LaLuO₃ and a bismuth borate.", "electronic_dielectric_constant": 4.95, "static_dielectric_constant": 24.4, "mean_born_charges_e": {"O": -2.59, "Ta": 5.77, "Ti": 5.14, "Zr": 5.27}}, "run_times": ["r²SCAN+rVV10 relaxation, perturbation theory with a field and Allen–Feldman sums in our DFT code (97 atoms): 531 s on 16 vCPUs (AMD EPYC)."]}